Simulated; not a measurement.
{"material": "amorphous SiO₂/largely crystalline HfO₂ with an oxide layer of 75% Zr and 25% Al", "family": "dipole layers between amorphous silica and largely crystalline hafnia", "design": {"dopant": "Zr", "codopant": "Al", "share": 25}, "added_cations_1e14_per_cm2": {"Al": 1.81, "Zr": 5.44}, "method": "Learned potentials made this structure. NEP89 quenched the two films, and PET-MAD relaxed them, and then, with every mass set to 25 u, melted the middle of the stack at 5000 K, held it at 3200 K for 4.5 ps, cooled it to 1400 K in 9 ps and then to 100 K, and relaxed it. r²SCAN at 500 eV (PAW, Γ point, dipole correction) then relaxed it for up to 12 steps, towards 0.12 eV/Å. Atoms tagged 0 stayed where the potentials put them, and those tagged 2 moved as one body. The undoped stacks' and crystalline oxides' values were calculated beforehand in the DFT code, with the same PAW files. A threshold shift is the vacuum step of a blank, which is the same stack with a layer of HfO₂, less this stack's.", "check_against_measurements": "This method missed its check: for six elements, differences between mean shifts were 0.32 V off, where 0.25 was allowed and predicting no change gives 0.44. That supports a large change's direction, and not its size. The other quantities are unchecked. Measured with Al alone, in other stacks: +40 mV for each 10¹⁴/cm² (Suarez-Segovia et al., IEEE Electron Device Letters), and +0.12 V for 0.56 nm of its oxide (Zheng et al., IEEE Transactions on Electron Devices, 2022). No measured shift was compared for Zr.", "limits": "There is no silicon channel, gate metal or fixed charge, and the layer was put at the interface by hand. The potentials have no explicit long-range electrostatics. PET-MAD's energies favour large dipoles more than r²SCAN's do, so it probably exaggerates differences between layers. The slab's free faces can set its gap. The melt's height is fixed by an assumed volume for each oxide, which the added thickness mostly repeats.", "note": "This is one small glass. Its step scatters from glass to glass by 0.6 to 1.2 V, depending on the layer, so only the mean of many is a prediction. A state's shares are as the DFT code divides it among the atoms, and another division would give other shares.", "zero_of_the_shifts": "The blank only adds HfO₂ to HfO₂, which should shift nothing, yet its vacuum step lies 0.26 ± 0.05 V from that of the stack with no layer, for an unknown cause. So the zero of these shifts is unsure by about that much, and those from the blank were mostly more negative than the measured ones. This layer's mean shift is negative from the blank and positive from the stack with no layer, so the calculation doesn't show which way it moves a threshold.", "threshold_shift_of_all_cells_V": {"mean": -0.049, "standard_error": 0.066, "cells": 128, "mean_from_the_stack_with_no_layer": 0.216}, "r2SCAN": {"vacuum_step_hafnia_less_silica_eV": -1.638, "slab_gap_eV": 4.422, "highest_filled_state_shares": {"Si": 0.0, "O": 0.95, "Hf": 0.04, "Zr": 0.0, "Al": 0.0}, "lowest_empty_state_shares": {"Si": 0.02, "O": 0.33, "Hf": 0.08, "Zr": 0.57, "Al": 0.0}, "threshold_shift_V": -0.337, "largest_force_left_eV_per_angstrom": 0.188, "dopants": {"Al": {"effective_coordination_number": 4.57, "oxygen_bond_angstrom": 1.863, "share_of_its_oxygens_on_Si": 0.1, "share_of_its_oxygens_on_Hf": 0.7}, "Zr": {"effective_coordination_number": 5.23, "oxygen_bond_angstrom": 2.084, "share_of_its_oxygens_on_Si": 0.36, "share_of_its_oxygens_on_Hf": 0.56}}, "Si_O_Si_bridges": 42, "oxygens_on_one_Si": 12, "O_O_bonds": 0}, "structure_from_the_learned_potentials": {"cell_angstrom": [10.5, 10.5, 29.0], "elements": "Si Si O O O Si O Si Si O O Si O O Si O O O O O O Si O O Si Si Si Si O O O Si O O O O Si O Si O O O O O Si O O O Si O O Si O Si O O Si O O O Si O Si O O O O O Si O Si O O O O Hf O Hf O Hf O O Hf O Hf Hf O O Hf O O O Hf O Hf O Hf O O O Hf O Hf O Hf Hf O Hf O O O O O O O O O O O O Hf O O O O Hf Hf O O Hf O O O Hf Hf Hf O Hf O O Hf O O O O O O O Zr Zr Al Zr O O O O Zr O Zr O O O Zr O O Al O", "tags": "01101100010001111011011010111101100111011111110010010011101000001100010021211111222212222112121221111122111221211121212122121212122221222111221111111111111111111111111", "positions_angstrom": [[5.265, 9.789, 6.217], [7.525, 5.804, 9.275], [10.229, 0.322, 14.063], [4.364, 3.748, 6.622], [8.58, 5.234, 10.376], [0.844, 5.831, 12.29], [2.082, 4.79, 7.273], [4.171, 7.804, 8.231], [0.012, 1.104, 6.944], [2.86, 9.26, 11.838], [4.382, 6.175, 7.95], [0.307, 8.926, 5.953], [2.952, 1.602, 7.427], [5.781, 0.41, 14.932], [10.242, 8.116, 10.952], [8.558, 3.268, 12.772], [7.012, 6.822, 12.729], [5.263, 8.869, 7.595], [9.458, 2.743, 10.37], [1.166, 8.217, 10.153], [6.665, 4.502, 8.743], [2.568, 7.927, 10.911], [1.797, 2.93, 9.154], [0.81, 10.486, 6.056], [10.158, 0.268, 12.481], [8.231, 9.89, 6.19], [2.266, 9.056, 15.173], [5.982, 7.244, 11.547], [3.113, 4.383, 13.006], [1.084, 0.876, 11.903], [0.596, 0.721, 8.442], [6.674, 5.727, 13.867], [1.999, 5.126, 15.976], [3.448, 6.298, 5.582], [4.139, 8.991, 5.291], [5.702, 8.815, 11.869], [2.572, 0.369, 11.532], [6.906, 2.5, 10.713], [2.056, 1.378, 8.76], [2.193, 6.669, 11.876], [9.152, 8.226, 9.79], [0.313, 2.021, 17.85], [6.568, 6.884, 10.067], [5.762, 4.531, 13.26], [9.896, 4.282, 10.256], [3.789, 0.957, 12.443], [1.498, 8.148, 5.162], [10.365, 4.466, 8.749], [8.338, 2.353, 11.465], [6.758, 9.815, 5.531], [2.825, 8.132, 7.372], [5.911, 3.362, 9.732], [8.307, 6.558, 8.042], [2.994, 7.885, 5.765], [3.775, 7.919, 9.806], [2.818, 0.604, 9.946], [4.478, 4.733, 12.231], [8.932, 0.849, 6.581], [10.123, 6.816, 11.89], [9.318, 9.075, 5.264], [3.603, 5.219, 6.842], [0.397, 2.699, 6.834], [4.455, 2.186, 7.229], [5.073, 0.924, 6.392], [4.802, 3.965, 10.788], [0.585, 4.561, 11.314], [5.297, 2.321, 8.628], [10.45, 8.149, 7.371], [1.056, 3.74, 7.943], [4.66, 6.333, 11.828], [9.045, 8.014, 8.201], [8.076, 9.159, 7.623], [2.132, 5.688, 23.778], [6.883, 10.066, 17.97], [9.128, 5.688, 23.775], [0.069, 0.973, 15.86], [2.351, 8.126, 16.506], [3.966, 5.823, 19.732], [0.722, 2.825, 14.909], [7.409, 0.751, 19.68], [9.121, 2.879, 23.834], [2.126, 0.438, 23.784], [0.379, 1.73, 23.412], [0.382, 0.476, 21.829], [9.216, 3.396, 18.43], [9.134, 9.567, 22.315], [9.132, 0.439, 23.786], [0.378, 3.202, 22.026], [3.88, 6.978, 23.411], [7.197, 7.341, 17.99], [5.682, 2.286, 16.874], [5.629, 8.128, 23.838], [7.349, 5.974, 19.749], [5.625, 0.438, 23.771], [2.281, 8.483, 18.551], [7.387, 0.471, 21.828], [2.13, 4.316, 22.307], [7.825, 1.962, 18.048], [2.219, 4.582, 20.177], [6.138, 6.306, 15.297], [7.272, 0.92, 16.389], [5.64, 9.882, 20.207], [9.125, 4.313, 22.309], [7.366, 5.724, 21.829], [0.401, 6.016, 19.737], [3.838, 0.737, 19.662], [7.138, 4.607, 18.133], [5.622, 4.318, 22.311], [2.132, 2.88, 23.835], [9.046, 4.608, 20.119], [2.13, 8.13, 23.837], [9.278, 7.258, 16.324], [2.187, 9.859, 20.161], [3.248, 1.722, 17.857], [7.384, 8.448, 22.026], [2.038, 1.923, 19.96], [5.625, 5.686, 23.789], [9.019, 9.846, 19.898], [3.868, 0.469, 21.823], [0.474, 4.535, 18.391], [5.63, 9.56, 22.308], [5.622, 2.878, 23.835], [4.024, 7.252, 18.29], [3.881, 8.445, 22.018], [9.238, 1.91, 20.002], [3.874, 1.729, 23.405], [2.141, 3.341, 18.502], [3.877, 3.192, 22.01], [5.69, 4.564, 20.166], [7.379, 6.978, 23.413], [0.382, 8.448, 22.016], [0.384, 5.726, 21.824], [7.372, 3.198, 22.016], [0.351, 0.709, 19.667], [0.382, 6.982, 23.407], [2.131, 9.566, 22.309], [3.884, 5.722, 21.827], [5.588, 8.528, 18.65], [5.573, 1.907, 19.559], [3.966, 9.794, 18.198], [7.375, 1.732, 23.407], [9.135, 8.128, 23.838], [1.988, 0.108, 15.665], [2.159, 7.075, 20.0], [9.064, 10.223, 16.609], [1.151, 8.148, 14.441], [9.165, 4.393, 16.535], [9.142, 7.109, 19.626], [9.414, 3.675, 14.517], [9.328, 8.582, 18.015], [2.17, 4.018, 14.549], [4.028, 1.361, 16.045], [3.353, 2.815, 15.164], [3.721, 9.14, 14.473], [4.009, 4.242, 18.338], [8.743, 0.855, 11.916], [4.903, 10.014, 13.221], [5.71, 7.129, 20.128], [7.749, 5.92, 16.467], [0.595, 7.241, 18.005], [0.56, 9.757, 18.205], [8.141, 5.294, 14.438], [0.864, 6.696, 15.888], [0.651, 5.284, 13.838], [8.688, 2.007, 15.44], [5.643, 3.39, 18.469], [10.085, 9.264, 12.014]]}, "structure_after_r2SCAN": {"cell_angstrom": [10.5, 10.5, 29.0], "elements": "Si Si O O O Si O Si Si O O Si O O Si O O O O O O Si O O Si Si Si Si O O O Si O O O O Si O Si O O O O O Si O O O Si O O Si O Si O O Si O O O Si O Si O O O O O Si O Si O O O O Hf O Hf O Hf O O Hf O Hf Hf O O Hf O O O Hf O Hf O Hf O O O Hf O Hf O Hf Hf O Hf O O O O O O O O O O O O Hf O O O O Hf Hf O O Hf O O O Hf Hf Hf O Hf O O Hf O O O O O O O Zr Zr Al Zr O O O O Zr O Zr O O O Zr O O Al O", "tags": "01101100010001111011011010111101100111011111110010010011101000001100010021211111222212222112121221111122111221211121212122121212122221222111221111111111111111111111111", "positions_angstrom": [[5.265, 9.789, 6.217], [7.546, 5.781, 9.258], [10.342, 0.373, 13.977], [4.364, 3.748, 6.622], [8.574, 5.184, 10.376], [0.917, 5.868, 12.198], [2.082, 4.79, 7.273], [4.171, 7.804, 8.231], [0.012, 1.104, 6.944], [2.863, 9.238, 11.798], [4.382, 6.175, 7.95], [0.307, 8.926, 5.953], [2.952, 1.602, 7.427], [6.41, 0.482, 14.695], [10.328, 8.148, 10.857], [8.73, 3.13, 12.732], [7.23, 6.892, 12.602], [5.263, 8.869, 7.595], [9.509, 2.701, 10.288], [1.23, 8.21, 10.034], [6.665, 4.502, 8.743], [2.607, 7.941, 10.842], [1.799, 2.93, 9.159], [0.81, 10.486, 6.056], [10.304, 0.259, 12.401], [8.231, 9.89, 6.19], [2.763, 9.012, 14.944], [6.125, 7.296, 11.488], [3.366, 4.373, 12.96], [1.224, 0.9, 11.845], [0.596, 0.721, 8.442], [6.964, 5.799, 13.762], [2.522, 4.926, 15.806], [3.448, 6.298, 5.582], [4.139, 8.991, 5.291], [5.89, 8.886, 11.72], [2.7, 0.337, 11.463], [6.975, 2.427, 10.686], [2.056, 1.378, 8.76], [2.286, 6.588, 11.689], [9.169, 8.293, 9.777], [0.898, 2.11, 17.559], [6.609, 6.894, 9.999], [5.999, 4.613, 13.224], [9.906, 4.254, 10.256], [4.001, 0.946, 12.232], [1.498, 8.148, 5.162], [10.365, 4.466, 8.749], [8.435, 2.268, 11.404], [6.758, 9.815, 5.531], [2.825, 8.132, 7.372], [5.984, 3.329, 9.713], [8.307, 6.558, 8.042], [2.994, 7.885, 5.765], [3.852, 7.941, 9.802], [2.872, 0.556, 9.867], [4.708, 4.796, 12.206], [8.932, 0.849, 6.581], [10.199, 6.808, 11.724], [9.318, 9.075, 5.264], [3.603, 5.219, 6.842], [0.397, 2.699, 6.834], [4.455, 2.186, 7.229], [5.073, 0.924, 6.392], [4.958, 4.006, 10.787], [0.55, 4.493, 11.393], [5.297, 2.321, 8.628], [10.45, 8.149, 7.371], [1.056, 3.74, 7.943], [4.815, 6.408, 11.863], [9.045, 8.014, 8.201], [8.076, 9.159, 7.623], [2.771, 5.768, 23.491], [7.41, 10.231, 17.729], [9.766, 5.768, 23.488], [0.581, 1.061, 15.669], [2.96, 8.027, 16.221], [4.623, 5.884, 19.443], [1.186, 2.81, 14.566], [7.995, 0.85, 19.426], [9.76, 2.959, 23.547], [2.765, 0.518, 23.497], [1.018, 1.81, 23.125], [1.022, 0.556, 21.542], [9.809, 3.502, 18.095], [9.773, 9.647, 22.028], [9.771, 0.519, 23.499], [1.017, 3.282, 21.739], [4.519, 7.058, 23.124], [7.86, 7.51, 17.762], [6.15, 2.266, 16.627], [6.268, 8.208, 23.551], [7.986, 6.073, 19.471], [6.264, 0.518, 23.484], [2.895, 8.52, 18.246], [8.026, 0.551, 21.541], [2.769, 4.396, 22.02], [8.199, 2.225, 17.894], [2.874, 4.663, 19.886], [6.596, 6.481, 15.195], [7.812, 1.056, 16.176], [6.229, 9.942, 19.934], [9.764, 4.393, 22.022], [8.004, 5.804, 21.542], [1.033, 6.086, 19.469], [4.408, 0.816, 19.387], [7.77, 4.769, 17.789], [6.262, 4.398, 22.024], [2.771, 2.96, 23.548], [9.643, 4.675, 19.813], [2.769, 8.21, 23.55], [9.867, 7.445, 16.04], [2.864, 9.909, 19.867], [3.768, 1.771, 17.614], [8.023, 8.528, 21.739], [2.629, 2.019, 19.7], [6.264, 5.766, 23.502], [9.616, 9.94, 19.653], [4.506, 0.549, 21.536], [1.087, 4.591, 18.166], [6.269, 9.639, 22.02], [6.261, 2.958, 23.548], [4.659, 7.339, 18.029], [4.52, 8.524, 21.731], [9.853, 1.999, 19.661], [4.514, 1.809, 23.118], [2.778, 3.455, 18.198], [4.516, 3.272, 21.723], [6.366, 4.63, 19.865], [8.018, 7.057, 23.126], [1.022, 8.528, 21.729], [1.023, 5.805, 21.537], [8.011, 3.278, 21.729], [0.962, 0.812, 19.39], [1.021, 7.062, 23.12], [2.77, 9.646, 22.022], [4.523, 5.801, 21.54], [6.207, 8.625, 18.378], [6.114, 1.976, 19.351], [4.586, 9.907, 17.799], [8.014, 1.812, 23.12], [9.774, 8.208, 23.551], [2.324, 0.002, 15.48], [2.788, 7.144, 19.71], [9.608, 10.396, 16.537], [1.716, 8.049, 14.192], [9.92, 4.719, 16.225], [9.785, 7.196, 19.396], [9.879, 3.781, 14.26], [9.961, 8.658, 17.791], [2.75, 3.739, 14.481], [4.585, 1.086, 15.932], [3.846, 2.431, 14.892], [4.25, 9.427, 14.365], [4.673, 4.295, 18.06], [8.853, 0.752, 11.791], [5.389, 10.266, 13.012], [6.338, 7.201, 19.849], [8.336, 6.106, 16.194], [1.191, 7.277, 17.741], [1.185, 9.804, 17.992], [8.432, 5.265, 14.231], [1.372, 6.575, 15.645], [0.77, 5.492, 13.78], [9.242, 2.274, 15.474], [6.316, 3.393, 18.184], [10.296, 9.235, 11.993]]}, "run_times": ["melt and quench of 2 cells with the learned potential PET-MAD, 64 runs (167 atoms): 2,811 to 7,148 s each on 4 vCPUs (AMD EPYC, Intel Xeon).", "r²SCAN relaxation, 128 runs (167 atoms): 130 to 963 s each on 16 vCPUs (AMD EPYC, Intel Xeon).", "HSE06 single point, 4 runs (167 atoms): 444 to 1,041 s each on 16 vCPUs (AMD EPYC, Intel Xeon)."]}